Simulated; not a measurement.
{"formula": "La6Fe2Au", "space_group": "Immm", "property": "relaxed structure and formation energy", "method": {"name": "r²SCAN", "program": "dft", "known_error": "On magnetic metals in our tests, it missed measured formation enthalpies by 0.08 eV per atom and volumes by 2% on average. Its competing phases and elements may have used any of our builds. Put on one zero, their energies agreed within 0.13 meV per atom in nine of ten, but about one magnetic run in fifty ended in another state."}, "notes": ["The values with spin–orbit coupling rest on a further run, with no atom moved and the spins started along c. All the others leave it out.", "The hull is built from a list of measured and predicted phases of these elements, in the same method. Most of those were relaxed by a learned potential and then loosely by DFT, which in a few left the potential's cell as it was.", "In our tests the cohesive energies of 22 transition metals missed by 0.4 eV per atom on average, and a compound carries its elements' errors in proportion.", "The states at the Fermi level are averaged over about 0.1 eV.", "A label such as La1 counts that element's sites, in the structure's order.", "The formation energy is relative to double hcp La, ferromagnetic bcc Fe and fcc Au.", "Our list of phases has no other structure of this formula, so none was compared.", "r²SCAN puts the magnetic metals Cr, Fe and Co too low in energy beside many of their compounds, so one that has been made can seem unstable, most of all where that element is among its competing phases. In our tests, the formation energies of CoSb, Co₂P, Zr₂Co, HfCo₂, FeGe, FeSi and Cr₃Si lay about 0.1 to 0.2 eV per atom above measured ones, but those of Pt's alloys with Cr or Fe (CrPt₃, FePt, FePt₃ and Fe₃Pt) lay about as far below.", "r²SCAN can give a metal moments that are too large, or that the real one lacks, and can choose the wrong order."], "caution": "Some of these results are doubtful; see the notes after them.", "structure": {"cell": {"a": 9.771, "b": 10.341, "c": 10.409}, "sites": [["La", "8l", 0, 0.2845, 0.2026], ["La", "8m", 0.2262, 0, 0.1771], ["La", "8n", 0.3009, 0.3183, 0], ["Fe", "4g", 0, 0.1085, 0], ["Fe", "4i", 0, 0, 0.3833], ["Au", "2b", 0, 0.5, 0.5], ["Au", "2d", 0.5, 0, 0.5]], "relaxed_in": "r²SCAN", "before_relaxation": {"source": "a guess, made by putting other elements into a known structure and scaling its cell", "space_group": "Immm", "cell": {"a": 9.431, "b": 10.271, "c": 10.506}, "sites": [["La", "8l", 0, 0.2937, 0.2118], ["La", "8m", 0.1925, 0, 0.1684], ["La", "8n", 0.3061, 0.3267, 0], ["Fe", "4g", 0, 0.1619, 0], ["Fe", "4i", 0, 0, 0.3608], ["Au", "2b", 0, 0.5, 0.5], ["Au", "2d", 0.5, 0, 0.5]]}}, "values": {"formation_energy_eV_per_atom": -0.092, "energy_above_hull_meV_per_atom": 118, "cohesive_energy_eV_per_atom": 4.13, "band_gap_eV": 0.0, "states_at_fermi_level_per_eV_per_atom": 0.84, "unenhanced_sommerfeld_coefficient_mJ_per_K2_per_mol_of_atoms": 1.98, "density_g_per_cm3": 7.21, "volume_Å3_per_atom": 29.22, "magnetic_order": "antiferromagnetic", "kind_of_order_is_decided_in_this_method": true, "net_moment_μB_per_formula_unit": 0.0, "formation_energy_with_spin_orbit_eV_per_atom": -0.098, "band_gap_with_spin_orbit_eV": 0.0, "states_at_fermi_level_with_spin_orbit_per_eV_per_atom": 0.84, "dimensions_of_bonding": 3, "is_polar": false, "nearest_neighbours_Å": {"Fe–Fe": 2.24, "La–Fe": 2.78, "La–Au": 3.07}, "neighbours": {"La1": "2 Fe at 2.78 and 3.49 Å, 2 Au at 3.07 and 3.81 Å and 8 La at 3.64 to 3.81 Å", "La2": "3 Fe (1 at 3.08 and 2 at 3.09 Å), 1 Au at 3.25 Å and 9 La at 3.69 to 3.86 Å", "La3": "3 Fe (2 at 2.96 and 1 at 3.65 Å, the nearest two 48° apart), 2 Au at 3.49 and 3.82 Å and 10 La at 3.64 to 3.89 Å", "Fe1 and Fe2": "1 Fe at 2.24 to 2.43 Å and 8 La (6 at 2.78 to 3.09 and 2 at 3.49 to 3.65 Å)", "Au1": "12 La (4 at 3.25, 4 at 3.81 and 4 at 3.82 Å) [icosahedron]", "Au2": "8 La (4 at 3.07 and 4 at 3.49 Å)"}, "lowest_mixture_of_other_formulas": [{"formula": "La", "share_of_atoms": 0.444}, {"formula": "La2Au", "space_group": "Pnma", "share_of_atoms": 0.333, "formation_energy_eV_per_atom": -0.632, "structure_is_from": "the Materials Project"}, {"formula": "Fe", "share_of_atoms": 0.222}], "energy_above_that_mixture_meV_per_atom": 118}, "notes_on_the_results": {"notes": ["DFT reaches this structure both by itself and after a learned potential has taken the relaxation's first steps. No distortion of lower symmetry was looked for, except any that an order of spins or orbitals brings, so the crystal may be unstable against one.", "The crystal's relaxation moved far from the starting structure."]}, "run_times": {"relaxation_and_ground_state": ["The learned potential PET-OMat, first guess at the structure, which DFT may not use (18 atoms): 15 s on 4 vCPUs (AMD EPYC).", "r²SCAN single point, 3 runs (18 atoms): from 49 s (72 k-points, light settings) to 95 s (3×3×3 k-mesh, spin-polarised) on 4 vCPUs (Intel Xeon), summing to 3.4 min.", "r²SCAN single point, 21 runs (spin-polarised): from 21 s (18 atoms, 72 k-points, light settings) to 2.8 min (36 atoms, 32 k-points, light settings) on 16 vCPUs, summing to 27 min.", "r²SCAN relaxation, 5 runs (spin-polarised): from 20 s (18 atoms, 3×3×3 k-mesh, 2 steps) to 3.7 min (18 atoms, 72 k-points, 11 steps) on 16 vCPUs (Intel Xeon), summing to 9.4 min.", "r²SCAN single point with band energies (36 atoms, 96 k-points, bands at 72 k-points, spin-polarised): 5.8 min on 16 vCPUs (Intel Xeon).", "r²SCAN single point with density of states (36 atoms, 3×3×3 k-mesh, 6×6×6 k-mesh for the density of states, spin-polarised): 74 s on 16 vCPUs (AMD EPYC).", "r²SCAN+SOC single point with density of states (36 atoms, 3×3×3 k-mesh, 6×6×6 k-mesh for the density of states): 8.1 min on 16 vCPUs (AMD EPYC).", "Together these used 14 vCPU-hours."]}}